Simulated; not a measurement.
{"title": "an adsorbed MoO₂ taking Cl from the terrace, and leaving as MoO₂Cl, on Mo(110) with 6 Cl on the cell's terrace", "sort": "a metal adatom's uptake of a ligand, and its desorption", "process": "chemical etching, by neutral molecules or atoms in a vacuum, with no ions, light or solvent", "equation": "*MoO₂ + *Cl → MoO₂Cl(g)", "notation": "A star marks an atom or group that is bound to the metal, and (g) one molecule in the gas. The adatom is written with every ligand that touches it, whether or not that also touches the terrace.", "surface": "Mo(110), with one Mo adatom as *MoO₂, and 6 further Cl on the terrace in each cell (5.4 per nm²). A learned potential relaxed 240 arrangements, and DFT 3 of the lowest that have just those ligands on the adatom, a further Cl near it and a whole terrace. The lowest that kept those ligands and the terrace in DFT began the search for paths. But the energies count from a form that r²SCAN+rVV10 puts about 0.26 eV lower. It came from a later check, which compared the minima that DFT had already met with any new ones that a learned potential proposed and DFT relaxed, with the further Cl at any distance. Another may be lower still.", "series": [{"series": "A metal's adatom takes a ligand from the terrace and desorbs (the element that it takes: Cl; the atoms of that element that it already has: 0; its other ligands, which are O atoms: 2; the atoms of that element on the cell's terrace: 6)", "what_changes": "the metal and its face", "here": "Mo on Mo(110)"}, {"series": "A metal's adatom takes a ligand from the terrace and desorbs (the metal and its face: Mo on Mo(110); the element that it takes: Cl; its other ligands, which are O atoms: 2; the atoms of that element on the cell's terrace: 6)", "what_changes": "the atoms of that element that it already has", "here": 0}, {"series": "A metal's adatom takes a ligand from the terrace and desorbs (the metal and its face: Mo on Mo(110); the element that it takes: Cl; the atoms of that element that it already has: 0; its other ligands, which are O atoms: 2)", "what_changes": "the atoms of that element on the cell's terrace", "here": 6}], "method": {"slab": "The slab was cut from the bulk crystal, with 4 atomic layers. The lowest 2 are held at the bulk's places. For this record DFT relaxed all but the 32 held atoms of the slab's 73 (Mo₆₅O₂Cl₆), in a periodic cell of 10.89 by 10.89 Å at 109° (1.12 nm²) that is 22.5 Å high.", "dft": "Plane-wave PAW DFT, with a cutoff of 540 eV (around which the plane waves fade out), a 3×3 mesh of k-points centred on Γ, Gaussian smearing of 0.2 eV and a dipole correction. Each gas is one molecule in a box, at the same cutoff. Structures were converged on r²SCAN+rVV10's own forces, to 0.03 eV/Å unless a doubt says otherwise, by our optimiser, in which a learned potential only chooses the next point. Each energy is then a single point with a search for lower electronic states, magnetic ones included. The values in rev-vdW-DF2 and RPBE are such single points on r²SCAN+rVV10's structures, and not those methods' own minima or saddles. RPBE has no dispersion term, so can put a state that dispersion binds, as it does a large adsorbed molecule, far too high.", "search": "Paths were searched with the potential PET-MAD (PET-MAD-S 1.6, learned from r²SCAN without spin), with D3(BJ) added. From 8 choices of reacting atoms it relaxed 386 poses with the bonds half made, tried to climb from 23 of them to saddles, and drove the bonds from 40 other starts, and found 42 paths, repeats included. The choices were of these sorts: with Cl pulled along the terrace; with Cl pulled off the terrace. 7 of the lowest paths were then tried in DFT. Each saddle has a negative curvature in DFT, and was followed down on both sides. A lower path, or another reaction altogether, may exist. Beside those counts, a second search from 53 new starts, with another learned potential, offered DFT three further paths. The path from those searches leaves out a move of over 1 Å on the terrace. So a learned potential tried 246 hops, turns and uptakes, in search of a whole route, with any minima that the terrace's symmetry or an exchange of like atoms relates taken as one. DFT sized 1 route, by a few steps of relaxation at new minima, and across the proposed modes of new saddles. The record gives the best that DFT then followed, with each saddle converged and followed down on both sides. Not every saddle's vibrations were calculated, and at those without, only a few directions were tested for a second negative curvature.", "zero_point_terms": "They are harmonic, from the vibrations of 8 atoms at and around the reacting bonds, with all the others held.", "warnings": "The optimiser's points go through the program's interface for dynamics, which can warn of a trajectory's energy whenever the search jumps to an unrelated structure. A real change of electronic state at a given structure shows against its single point, and is then listed as a doubt."}, "known_errors": ["This sort of step hasn't been checked against measurements. In a related check of 14 measured bonds of H, O, Cl and I atoms to metals, r²SCAN+rVV10 overbound by a mean 12% (28% in the four with a halogen), where RPBE erred by 5%.", "In 25 such steps whose site and path were searched again, from other seeds and harder, the barrier moved by a mean 0.09 eV (16%). It fell by 0.1 to 0.2 eV in four, and rose by 0.1 to 0.5 eV in six. ", "Energies are electronic ones, extrapolated to no smearing, with no zero-point, thermal or entropy terms and no spin–orbit coupling. They hold for this slab and coverage, and the slab's size wasn't varied for this case.", "The adatom stands for one that a step edge, an ion or earlier etching has supplied, and the cost of making it isn't included. Real metals often etch through a thicker reacted layer, or as dimers and trimers, which weren't calculated."], "doubts": ["The leaving molecule has an open shell, for which semilocal DFT without spin–orbit coupling is less sure. That bears only on the energies to the gas.", "Some of these results are doubtful; see the notes after them."], "reacting_bonds": {"mechanism_searched": "The adatom binds one more Cl, which may also stay bound to the terrace. The path ends at the adsorbed MoO₂Cl, if that has a minimum, and the desorption is then given only as an energy.", "bonds_to_form": ["Mo65–Cl68"], "bonds_free_to_break_or_stay": ["Mo53–Cl68", "Mo56–Cl68"]}, "outcome": "Three saddles were found on the path. The step's largest rise is from intermediate 1 to the products apart. The path's end is barely a minimum, and would hardly last. At the path's end the new ligand is on 1 terrace atom.", "values": [{"quantity": "barrier", "definition": "The energy of saddle 3 less that of intermediate 1. It's the path's largest rise from a minimum to a later saddle.", "eV": {"r²SCAN+rVV10": 0.08, "rev-vdW-DF2": 0.1, "RPBE": 0.06}, "agreement": "The slab's 2 methods with dispersion span 0.02 eV.", "zero_point_term_to_add_eV": {"r²SCAN+rVV10": -0.01}}, {"quantity": "reverse barrier", "definition": "The energy of saddle 3 less that of the path's end. It's the largest such rise on the way back from the path's end, from a minimum that has the new bond, and before any clearly lower one that lacks it.", "eV": {"r²SCAN+rVV10": 0.02, "rev-vdW-DF2": 0.03, "RPBE": 0.07}, "agreement": "The slab's 2 methods with dispersion span 0.01 eV.", "zero_point_term_to_add_eV": {"r²SCAN+rVV10": -0.01}}, {"quantity": "largest rise", "definition": "Each method's own largest rise from one state to a later one, between the reactants and the products, among the states that it calculated. In r²SCAN+rVV10 it's from intermediate 1 to the products apart.", "eV": {"r²SCAN+rVV10": 5.32, "rev-vdW-DF2": 4.91, "RPBE": 2.84}, "agreement": "The slab's 2 methods with dispersion span 0.41 eV, or 8% of r²SCAN+rVV10's value.", "zero_point_term_to_add_eV": {"r²SCAN+rVV10": -0.03}}, {"quantity": "reaction energy", "definition": "The energy of the products apart less that of the surface before the step. It's negative where the step releases energy. The surface after is the lowest of 3 relaxed forms.", "eV": {"r²SCAN+rVV10": 5.32, "rev-vdW-DF2": 4.87, "RPBE": 2.76}, "agreement": "The slab's 2 methods with dispersion agree on the sign, and span 0.45 eV, or 8% of r²SCAN+rVV10's value. RPBE, without dispersion, has the same sign as r²SCAN+rVV10.", "zero_point_term_to_add_eV": {"r²SCAN+rVV10": -0.03}}, {"quantity": "reaction energy before anything leaves", "definition": "The energy of the path's end less that of the surface before the step. The path's end may not be the adsorbed product's lowest form.", "eV": {"r²SCAN+rVV10": 0.06, "rev-vdW-DF2": 0.04, "RPBE": -0.08}, "agreement": "The slab's 2 methods with dispersion agree on the sign, and span 0.02 eV. RPBE, without dispersion, has the opposite sign to r²SCAN+rVV10.", "zero_point_term_to_add_eV": {"r²SCAN+rVV10": -0.01}}, {"quantity": "desorption energy of what leaves", "definition": "The energy of the products apart less that of the path's end. It includes the surface's relaxation afterwards, and no barrier to it was searched for. The path's end may not be the adsorbed product's lowest form.", "eV": {"r²SCAN+rVV10": 5.26, "rev-vdW-DF2": 4.83, "RPBE": 2.84}, "agreement": "The slab's 2 methods with dispersion agree on the sign, and span 0.43 eV, or 8% of r²SCAN+rVV10's value. RPBE, without dispersion, has the same sign as r²SCAN+rVV10.", "zero_point_term_to_add_eV": {"r²SCAN+rVV10": -0.02}}, {"quantity": "reaction energy to the lowest adsorbed product found", "definition": "The energy of the lowest adsorbed product found, less that of the surface before the step. It came from a later check, which compared the minima that DFT had already met with any new ones that a learned potential proposed and DFT relaxed. No path to it is given. In it the adatom is on 4 terrace atoms, and has O at 2.13 Å (on 3 terrace atoms), O at 2.14 Å (on 3 terrace atoms) and Cl at 2.34 Å (on 1 terrace atom).", "eV": {"r²SCAN+rVV10": -0.31, "rev-vdW-DF2": -0.24}}, {"quantity": "desorption energy from the lowest adsorbed product found", "definition": "The energy of the products apart less that of this adsorbed product. No barrier to it was searched for.", "eV": {"r²SCAN+rVV10": 5.63, "rev-vdW-DF2": 5.11, "RPBE": 3.21}, "agreement": "The slab's 2 methods with dispersion agree on the sign, and span 0.52 eV, or 9% of r²SCAN+rVV10's value. RPBE, without dispersion, has the same sign as r²SCAN+rVV10."}], "rate_constants": {"about": "log₁₀ of rates in s⁻¹ over one saddle at one site, by harmonic transition-state theory. Each takes its method's energies, and r²SCAN+rVV10's quantum vibrations of the atoms that the zero-point terms cover, with those under 50 cm⁻¹ raised to that. The spread is that of the methods with dispersion. It isn't the whole error, since tunnelling, other paths, anharmonic motion and the other atoms' entropy are left out. None is given where a barrier is too low for the theory, or from a molecule that the method binds by under 3kT. They haven't been checked against measurements, and aren't rates of growth or etching.", "tables": [{"of": "From intermediate 1 over saddle 3. The products lie above this saddle, so the whole step can be far slower.", "rates": [{"celsius": 25, "log10_per_second": {"r²SCAN+rVV10": 11.4, "rev-vdW-DF2": 11.1, "RPBE": 11.8}, "spread_in_decades": 0.3}, {"celsius": 250, "log10_per_second": {"r²SCAN+rVV10": 12.0, "rev-vdW-DF2": 11.8, "RPBE": null}, "spread_in_decades": 0.2}, {"celsius": 600, "log10_per_second": {"r²SCAN+rVV10": 12.3, "rev-vdW-DF2": 12.2, "RPBE": null}, "spread_in_decades": 0.1}]}]}, "notes": ["In the surface after the step the other adsorbed Cl atoms are in the lowest arrangement that was relaxed for this record, so the energies to the gas include their rearranging."], "states": {"about": "All of these are r²SCAN+rVV10's, unless a key names another method. An atom's number is its place in the cell, and a bonded neighbour is any atom within about 1.3 times the sum of the covalent radii, which at a saddle can be a mere contact. Energies count from the surface before the step, with any arriving gas far away. An imaginary wavenumber is from DFT's curvature along a direction that the optimiser's model gave, so its size is a lower limit. Atoms' moments are Hirshfeld's. Where a molecule has no bound empty level, its LUMO is a state of its box. A d band's centre is taken from 10 eV below the Fermi level to 5 eV above. The dipole is the whole cell's, and is positive where its positive end is on top.", "in_order": [{"state": "the surface before the step", "is": "a minimum", "energy_eV": 0.0, "lengths_Å": {"Mo65–Cl68": 3.94, "Mo53–Cl68": 2.52, "Mo56–Cl68": 2.53}, "bonded_neighbours_Å": {"Mo53": "O67 2.13, Cl68 2.52, 11 Mo at 2.67 to 3.20", "Mo56": "Cl68 2.53, 10 Mo at 2.60 to 3.20", "Mo65": "O66 2.12, O67 2.15, Mo54 2.39, Mo49 2.42, Mo50 2.74, Mo53 2.75", "Cl68": "Mo53 2.52, Mo56 2.53, Mo57 2.65"}, "bader_charges_e": {"Mo53": 0.5, "Mo56": 0.13, "Mo65": 0.56, "Cl68": -0.62}, "work_function_eV": 4.18, "d_band_centres_from_the_fermi_level_eV": {"Mo53": -0.49, "Mo56": -0.5, "Mo65": -0.27}, "dipole_e_Å": 0.37}, {"state": "the path's start", "is": "a minimum", "energy_eV": 0.0, "lengths_Å": {"Mo65–Cl68": 3.94, "Mo53–Cl68": 2.52, "Mo56–Cl68": 2.53}}, {"state": "saddle 1", "is": "a saddle", "energy_eV": 0.04, "lengths_Å": {"Mo65–Cl68": 3.93, "Mo53–Cl68": 2.52, "Mo56–Cl68": 2.53}, "angles_deg": {"Mo53–Cl68–Mo65": 44, "Mo56–Cl68–Mo65": 98}, "imaginary_wavenumber_per_cm": 70, "bonded_neighbours_Å": {"Mo53": "O67 2.13, Cl68 2.52, 11 Mo at 2.67 to 3.21", "Mo56": "Cl68 2.53, 10 Mo at 2.60 to 3.22", "Mo65": "O66 2.12, O67 2.15, Mo54 2.39, Mo49 2.42, Mo53 2.75, Mo50 2.75", "Cl68": "Mo53 2.52, Mo56 2.53, Mo57 2.64"}, "bader_charges_e": {"Mo53": 0.51, "Mo56": 0.13, "Mo65": 0.57, "Cl68": -0.62}, "work_function_eV": 4.26, "dipole_e_Å": 0.32}, {"state": "intermediate 1", "is": "a minimum", "energy_eV": 0.0, "lengths_Å": {"Mo65–Cl68": 3.9, "Mo53–Cl68": 2.52, "Mo56–Cl68": 2.53}, "bonded_neighbours_Å": {"Mo53": "O67 2.13, Cl68 2.52, 11 Mo at 2.67 to 3.21", "Mo56": "Cl68 2.53, 10 Mo at 2.61 to 3.22", "Mo65": "O66 2.13, O67 2.15, Mo54 2.40, Mo49 2.42, Mo50 2.74, Mo53 2.74", "Cl68": "Mo53 2.52, Mo56 2.53, Mo57 2.64"}, "bader_charges_e": {"Mo53": 0.51, "Mo56": 0.14, "Mo65": 0.56, "Cl68": -0.62}, "work_function_eV": 4.31, "dipole_e_Å": 0.29, "other_bonds_since_the_reactants": "Mo55–Cl70 parted"}, {"state": "saddle 2", "is": "a saddle", "energy_eV": 0.03, "lengths_Å": {"Mo65–Cl68": 3.69, "Mo53–Cl68": 2.52, "Mo56–Cl68": 2.5}, "angles_deg": {"Mo53–Cl68–Mo65": 48, "Mo56–Cl68–Mo65": 104}, "imaginary_wavenumber_per_cm": 54, "bonded_neighbours_Å": {"Mo53": "O67 2.14, Cl68 2.52, 11 Mo at 2.66 to 3.19", "Mo56": "Cl68 2.50, 10 Mo at 2.64 to 3.20", "Mo65": "O66 2.14, O67 2.15, Mo54 2.41, Mo49 2.41, Mo50 2.74, Mo53 2.75", "Cl68": "Mo56 2.50, Mo53 2.52"}, "bader_charges_e": {"Mo53": 0.52, "Mo56": 0.19, "Mo65": 0.55, "Cl68": -0.62}, "work_function_eV": 4.29, "dipole_e_Å": 0.3, "other_bonds_since_the_reactants": "Mo62–Cl70 formed, and Mo55–Cl70 parted"}, {"state": "intermediate 2", "is": "a minimum", "energy_eV": 0.01, "lengths_Å": {"Mo65–Cl68": 3.51, "Mo53–Cl68": 2.55, "Mo56–Cl68": 2.49}, "other_bonds_since_the_reactants": "Mo62–Cl70 formed, and Mo55–Cl70 and Mo57–Cl68 parted"}, {"state": "saddle 3", "is": "a saddle", "energy_eV": 0.08, "lengths_Å": {"Mo65–Cl68": 2.75, "Mo53–Cl68": 2.55, "Mo56–Cl68": 2.9}, "angles_deg": {"Mo53–Cl68–Mo65": 59, "Mo56–Cl68–Mo65": 113}, "imaginary_wavenumber_per_cm": 62, "bonded_neighbours_Å": {"Mo53": "O67 2.14, Cl68 2.55, 11 Mo at 2.62 to 3.20", "Mo56": "Cl73 2.55, Cl68 2.90, 10 Mo at 2.62 to 3.21", "Mo65": "O66 2.13, O67 2.16, Mo49 2.40, Mo54 2.45, Mo53 2.63, Mo50 2.93, Cl68 2.75", "Cl68": "Mo53 2.55, Mo65 2.75, Mo56 2.90"}, "bader_charges_e": {"Mo53": 0.51, "Mo56": 0.23, "Mo65": 0.7, "Cl68": -0.63}, "work_function_eV": 4.43, "dipole_e_Å": 0.22, "other_bonds_since_the_reactants": "Mo56–Cl73 and Mo62–Cl70 formed, and Mo55–Cl70, Mo57–Cl68 and Mo59–Cl73 parted"}, {"state": "the path's end", "is": "a minimum", "energy_eV": 0.06, "lengths_Å": {"Mo65–Cl68": 2.51, "Mo53–Cl68": 2.61, "Mo56–Cl68": 3.34}, "bonded_neighbours_Å": {"Mo53": "O67 2.15, Cl68 2.61, 11 Mo at 2.62 to 3.24", "Mo56": "Cl73 2.51, 10 Mo at 2.60 to 3.21", "Mo65": "O66 2.10, O67 2.18, Mo49 2.41, Mo54 2.48, Mo53 2.62, Mo50 2.99, Cl68 2.51", "Cl68": "Mo65 2.51, Mo53 2.61"}, "bader_charges_e": {"Mo53": 0.51, "Mo56": 0.18, "Mo65": 0.8, "Cl68": -0.62}, "work_function_eV": 4.52, "dipole_e_Å": 0.16, "other_bonds_since_the_reactants": "Mo56–Cl73 and Mo62–Cl70 formed, and Mo55–Cl70, Mo57–Cl68 and Mo59–Cl73 parted"}, {"state": "the surface after the step", "is": "a minimum", "bonded_neighbours_Å": {"Mo53": "Cl69 2.49, 10 Mo at 2.57 to 3.18", "Mo56": "Cl71 2.49, 10 Mo at 2.57 to 3.19"}, "bader_charges_e": {"Mo53": 0.17, "Mo56": 0.17}, "work_function_eV": 4.49, "dipole_e_Å": 0.19}, {"state": "the leaving gas", "is": "a molecule of MoO₂Cl", "lengths_Å": {"Mo65–Cl68": 2.26}, "bonded_neighbours_Å": {"Mo65": "O67 1.68, O66 1.68, Cl68 2.26", "Cl68": "Mo65 2.26"}, "bader_charges_e": {"Mo65": 2.11, "Cl68": -0.53}, "moments_muB": {"molecule": 1.0, "Mo65": 0.95}, "homo_lumo_gap_eV": {"r²SCAN+rVV10": 1.95}}]}, "structures": {"about": "Positions in Å of the reacting groups and the atoms that hold them, with the vacuum along +z. The minima and saddles are r²SCAN+rVV10's. The slab is periodic in its plane, so two bonded atoms may be printed a cell apart.", "the path's start": "Mo49 3.70 5.08 12.57; Mo50 2.75 7.71 12.73; Mo53 6.37 5.17 12.74; Mo54 5.42 7.77 12.57; Mo56 7.20 2.64 12.55; Mo57 9.21 5.03 12.66; Mo58 8.08 7.65 12.71; Mo61 1.00 5.13 12.78; Mo65 4.56 6.45 14.36; O66 2.51 6.00 14.02; O67 6.64 6.85 14.02; Cl68 7.68 4.06 14.59", "saddle 1": "Mo49 3.70 5.08 12.57; Mo50 2.74 7.72 12.74; Mo53 6.37 5.18 12.75; Mo54 5.41 7.78 12.57; Mo56 7.21 2.65 12.55; Mo57 9.21 5.02 12.67; Mo58 8.08 7.66 12.70; Mo61 1.01 5.12 12.78; Mo65 4.56 6.46 14.36; O66 2.51 6.00 14.02; O67 6.64 6.86 14.01; Cl68 7.68 4.07 14.60", "saddle 2": "Mo49 3.70 5.06 12.57; Mo50 2.75 7.68 12.77; Mo53 6.37 5.15 12.74; Mo54 5.39 7.78 12.59; Mo56 7.22 2.63 12.61; Mo57 9.19 5.05 12.59; Mo58 8.09 7.68 12.72; Mo61 1.00 5.11 12.78; Mo65 4.56 6.40 14.38; O66 2.50 5.94 14.03; O67 6.63 6.85 14.00; Cl68 7.27 3.92 14.76", "saddle 3": "Mo49 3.67 5.04 12.53; Mo50 2.72 7.68 12.76; Mo53 6.39 5.12 12.70; Mo54 5.37 7.76 12.61; Mo56 7.20 2.62 12.69; Mo57 9.20 5.12 12.54; Mo58 8.14 7.68 12.71; Mo61 1.01 5.11 12.77; Mo65 4.67 6.21 14.37; O66 2.59 5.94 14.04; O67 6.70 6.84 13.95; Cl68 6.27 4.07 15.02", "the path's end": "Mo49 3.68 5.05 12.54; Mo50 2.70 7.70 12.75; Mo53 6.39 5.10 12.76; Mo54 5.36 7.76 12.60; Mo56 7.19 2.61 12.62; Mo57 9.19 5.12 12.54; Mo58 8.14 7.68 12.71; Mo61 1.00 5.11 12.77; Mo65 4.67 6.20 14.41; O66 2.62 5.99 14.05; O67 6.69 6.87 13.93; Cl68 6.18 4.38 15.27"}, "notes_on_the_results": {"doubts": ["Another proposed path, which might be lower, came to nothing in DFT. The path has a hump, at which no saddle was found."]}, "run_times": ["search for an adatom's site with the learned potential PET-MAD and D3(BJ), 2 runs (73 atoms): 585 to 851 s each on 16 vCPUs (AMD EPYC).", "r²SCAN+rVV10 relaxation, with the learned potential PET-MAD choosing the steps, 13 runs (69 to 73 atoms): 116 to 402 s each on 16 vCPUs (AMD EPYC, AMD EPYC 9755, Intel Xeon).", "r²SCAN+rVV10 single point, with a search for lower electronic states, 21 runs (69 to 73 atoms): 539 to 2,236 s each on 16 vCPUs (AMD EPYC, AMD EPYC 9755, Intel Xeon).", "r²SCAN+rVV10 relaxations of a molecule in the DFT code, from several shapes and spins (4 atoms): 362 s on 8 vCPUs (AMD EPYC).", "starts for a second search with the learned potential PET-MAD and D3(BJ), 2 runs (73 atoms): 215 to 340 s each on 8 vCPUs (AMD EPYC).", "searches for saddles and their ends with a learned potential, and not DFT, 7 runs (73 atoms): 42 to 86 s each on one shared H100.", "single points on a second search's paths with the learned potential PET-MAD and D3(BJ), 2 runs (73 atoms): 52 to 101 s each on 4 vCPUs (AMD EPYC).", "search for the step's paths with the learned potential PET-MAD and D3(BJ), 2 runs (73 atoms): 957 to 1,674 s each on 16 vCPUs (Intel Xeon).", "r²SCAN+rVV10 search for saddles and their ends in the DFT code, with the learned potential PET-MAD choosing the steps, 2 runs (73 atoms): 7,368 to 17,834 s each on 16 vCPUs (AMD EPYC, AMD EPYC 9755).", "relaxations with the learned potential PET-MAD and D3(BJ) (69 atoms): 361 s on 8 vCPUs (AMD EPYC).", "r²SCAN+rVV10 relaxation of a molecule in the DFT code, with the learned potential PET-MAD choosing the steps, 2 runs (4 atoms): 93 to 110 s each on 8 vCPUs (AMD EPYC, AMD EPYC 9755).", "r²SCAN+rVV10 single point of a molecule in the DFT code, with a search for lower electronic states, 2 runs (4 atoms): 48 to 59 s each on 8 vCPUs (AMD EPYC, AMD EPYC 9755).", "rev-vdW-DF2 single point of a molecule in the DFT code, with a search for lower electronic states (4 atoms): 40 s on 8 vCPUs (AMD EPYC).", "RPBE single point of a molecule in the DFT code, with a search for lower electronic states (4 atoms): 21 s on 8 vCPUs (AMD EPYC).", "rev-vdW-DF2 single point, with a search for lower electronic states, 3 runs (73 atoms): 553 to 610 s each on 16 vCPUs (AMD EPYC 9755).", "RPBE single point, with a search for lower electronic states, 3 runs (73 atoms): 540 to 680 s each on 16 vCPUs (AMD EPYC 9755).", "rev-vdW-DF2 single points on 3 structures in the DFT code, with a search for lower electronic states (73 atoms): 1,935 s on 16 vCPUs (AMD EPYC 9755).", "RPBE single points on 3 structures in the DFT code, with a search for lower electronic states (73 atoms): 2,029 s on 16 vCPUs (AMD EPYC 9755).", "r²SCAN+rVV10 force constants by finite differences in the DFT code, 7 runs (69 to 73 atoms): 679 to 4,320 s each on 16 vCPUs (AMD EPYC, AMD EPYC 9755, Intel Xeon).", "r²SCAN+rVV10 force constants by finite differences in the DFT code (4 atoms): 230 s on 8 vCPUs (AMD EPYC).", "relaxations with a learned potential, and not DFT (73 atoms): 1 s on one shared H100.", "r²SCAN+rVV10 rough relaxation of a proposed saddle across its mode in the DFT code, with the learned potential PET-MAD choosing the steps, 4 runs (73 atoms): 158 to 255 s each on 16 vCPUs (AMD EPYC 9755).", "r²SCAN+rVV10 rough relaxation of a proposed minimum in the DFT code, with the learned potential PET-MAD choosing the steps, 3 runs (73 atoms): 166 to 218 s each on 16 vCPUs (AMD EPYC 9755).", "rev-vdW-DF2 single points on 4 structures in the DFT code, with a search for lower electronic states (73 atoms): 2,732 s on 16 vCPUs (AMD EPYC 9755).", "RPBE single points on 4 structures in the DFT code, with a search for lower electronic states (73 atoms): 2,529 s on 16 vCPUs (AMD EPYC 9755)."]}